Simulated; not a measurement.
{"material": "amorphous SiO₂/largely crystalline HfO₂ with an oxide layer of 75% Ti and 25% Ge", "family": "dipole layers between amorphous silica and largely crystalline hafnia", "design": {"dopant": "Ti", "codopant": "Ge", "share": 25}, "added_cations_1e14_per_cm2": {"Ge": 1.81, "Ti": 5.44}, "method": "Learned potentials made this structure. NEP89 quenched the two films, and PET-MAD relaxed them, and then, with every mass set to 25 u, melted the middle of the stack at 5000 K, held it at 3200 K for 4.5 ps, cooled it to 1400 K in 9 ps and then to 100 K, and relaxed it. r²SCAN at 500 eV (PAW, Γ point, dipole correction) then relaxed it for up to 12 steps, towards 0.12 eV/Å. Atoms tagged 0 stayed where the potentials put them, and those tagged 2 moved as one body. The undoped stacks' and crystalline oxides' values were calculated beforehand in the DFT code, with the same PAW files. A threshold shift is the vacuum step of a blank, which is the same stack with a layer of HfO₂, less this stack's.", "check_against_measurements": "This method missed its check: for six elements, differences between mean shifts were 0.32 V off, where 0.25 was allowed and predicting no change gives 0.44. That supports a large change's direction, and not its size. The other quantities are unchecked. No measured shift was compared for Ge. Measured with Ti alone, in other stacks: about +0.25 V for 1 nm of its oxide (Maeng et al., Applied Physics Letters 96, 082905, 2010).", "limits": "There is no silicon channel, gate metal or fixed charge, and the layer was put at the interface by hand. The potentials have no explicit long-range electrostatics. PET-MAD's energies favour large dipoles more than r²SCAN's do, so it probably exaggerates differences between layers. The slab's free faces can set its gap. The melt's height is fixed by an assumed volume for each oxide, which the added thickness mostly repeats.", "note": "This is one small glass. Its step scatters from glass to glass by 0.6 to 1.2 V, depending on the layer, so only the mean of many is a prediction. A state's shares are as the DFT code divides it among the atoms, and another division would give other shares.", "zero_of_the_shifts": "The blank only adds HfO₂ to HfO₂, which should shift nothing, yet its vacuum step lies 0.26 ± 0.05 V from that of the stack with no layer, for an unknown cause. So the zero of these shifts is unsure by about that much, and those from the blank were mostly more negative than the measured ones. This layer's mean shift is negative from the blank and positive from the stack with no layer, so the calculation doesn't show which way it moves a threshold.", "threshold_shift_of_all_cells_V": {"mean": -0.078, "standard_error": 0.054, "cells": 124, "mean_from_the_stack_with_no_layer": 0.187}, "r2SCAN": {"vacuum_step_hafnia_less_silica_eV": -1.756, "slab_gap_eV": 3.455, "highest_filled_state_shares": {"Si": 0.0, "O": 0.95, "Hf": 0.02, "Ge": 0.0, "Ti": 0.03}, "lowest_empty_state_shares": {"Si": 0.0, "O": 0.22, "Hf": 0.04, "Ge": 0.02, "Ti": 0.73}, "threshold_shift_V": 0.283, "largest_force_left_eV_per_angstrom": 0.098, "dopants": {"Ge": {"effective_coordination_number": 3.97, "oxygen_bond_angstrom": 1.744, "share_of_its_oxygens_on_Si": 0.25, "share_of_its_oxygens_on_Hf": 0.38}, "Ti": {"effective_coordination_number": 4.65, "oxygen_bond_angstrom": 1.879, "share_of_its_oxygens_on_Si": 0.3, "share_of_its_oxygens_on_Hf": 0.48}}, "Si_O_Si_bridges": 43, "oxygens_on_one_Si": 10, "O_O_bonds": 0}, "structure_from_the_learned_potentials": {"cell_angstrom": [10.5, 10.5, 29.0], "elements": "Si Si O O O O O Si O O Si O O O Si O O O Si O O Si Si O O O O Si O O O O Si O Si O Si O Si O O O O O Si O Si Si Si O O Si Si O O O O O O Si O O O O O Si O Si Si O Si O O O O Hf O Hf Hf Hf O O O O O O Hf Hf Hf O O O Hf Hf Hf O O O O O Hf O O O O Hf Hf O O Hf O Hf O O O Hf Hf O O O Hf Hf O O Hf O Hf Hf O Hf O Hf O O O O O O O O O O O O O O Ge O Ti O O Ti O O Ti O O Ti Ge O O O O Ti O O Ti O", "tags": "000111010100000011001001000110110001111011011111100000000101101100010110222122122112112112122112112122221111222212121212121111222122111111112222111111111111111111111111", "positions_angstrom": [[7.484, 8.54, 6.273], [7.099, 0.85, 6.262], [1.597, 6.34, 5.931], [1.265, 2.003, 17.244], [5.167, 4.875, 12.253], [2.577, 8.681, 10.282], [4.735, 9.194, 8.94], [2.201, 7.421, 11.228], [6.748, 2.186, 5.395], [5.809, 0.503, 12.1], [2.865, 2.581, 6.398], [6.34, 3.605, 7.506], [8.898, 7.745, 6.32], [1.711, 3.65, 5.961], [1.023, 4.974, 6.572], [5.766, 0.5, 7.161], [4.278, 2.371, 12.796], [7.716, 4.974, 12.278], [5.43, 6.338, 6.037], [4.28, 2.982, 5.758], [6.386, 2.828, 11.208], [6.027, 9.98, 8.412], [9.657, 0.68, 8.092], [9.699, 5.068, 17.152], [5.428, 6.012, 7.652], [2.886, 7.628, 7.888], [1.308, 4.886, 8.174], [2.258, 3.547, 14.274], [1.09, 6.503, 10.514], [9.919, 5.189, 6.38], [6.739, 10.43, 9.795], [4.332, 6.702, 18.618], [6.574, 5.019, 8.288], [10.076, 2.051, 8.886], [5.82, 3.424, 5.965], [1.626, 2.578, 10.277], [5.131, 1.852, 11.554], [1.304, 9.587, 14.964], [3.62, 4.881, 11.772], [6.456, 7.503, 5.607], [4.179, 1.658, 10.222], [10.15, 4.466, 10.02], [7.07, 8.876, 7.821], [1.748, 8.001, 12.65], [6.476, 4.427, 11.4], [6.515, 4.999, 9.883], [7.798, 5.343, 13.866], [6.864, 10.032, 11.376], [9.74, 0.36, 11.089], [3.097, 2.569, 7.997], [2.08, 8.963, 5.802], [1.762, 10.338, 6.632], [2.645, 7.499, 6.283], [8.332, 1.097, 7.282], [2.472, 10.2, 8.076], [7.482, 9.965, 5.461], [10.321, 6.966, 8.331], [3.449, 6.461, 11.494], [4.007, 6.961, 5.594], [0.447, 5.722, 9.29], [2.748, 8.057, 17.093], [2.395, 1.121, 5.877], [9.645, 10.293, 9.501], [3.558, 4.16, 10.3], [0.201, 0.15, 6.961], [9.241, 6.435, 7.21], [7.943, 5.784, 7.901], [0.037, 2.876, 10.15], [3.154, 8.936, 8.81], [0.522, 10.352, 11.932], [3.097, 2.734, 9.631], [5.884, 4.93, 5.309], [5.553, 4.197, 21.675], [5.555, 7.698, 21.668], [8.081, 0.704, 21.869], [5.883, 7.837, 19.418], [8.078, 7.702, 21.866], [4.297, 0.697, 23.252], [7.85, 0.739, 19.097], [9.546, 4.2, 23.264], [2.827, 7.694, 21.859], [6.923, 2.422, 20.011], [9.359, 9.877, 19.563], [0.306, 0.71, 21.67], [7.989, 7.63, 18.69], [7.733, 0.246, 17.138], [4.298, 4.195, 23.257], [4.489, 0.481, 19.836], [8.16, 5.699, 18.29], [5.586, 2.449, 23.632], [1.678, 6.055, 20.095], [0.302, 4.198, 21.681], [9.547, 7.7, 23.253], [5.508, 3.857, 15.956], [5.675, 3.882, 19.448], [3.147, 2.443, 23.686], [6.7, 9.651, 20.069], [6.6, 5.81, 19.918], [0.338, 9.452, 23.615], [0.658, 10.129, 17.363], [1.715, 9.448, 22.148], [0.304, 7.696, 21.67], [2.831, 0.7, 21.861], [3.148, 9.445, 23.673], [4.087, 8.98, 19.764], [5.577, 10.459, 16.383], [2.831, 2.722, 18.344], [6.858, 4.286, 17.733], [8.397, 5.955, 23.685], [9.55, 0.701, 23.255], [5.557, 0.708, 21.673], [1.711, 2.448, 22.16], [5.604, 0.775, 18.244], [5.586, 9.448, 23.619], [5.718, 8.548, 17.469], [6.963, 5.95, 22.157], [0.612, 0.632, 19.187], [8.078, 4.201, 21.878], [9.442, 8.546, 16.033], [3.148, 5.95, 23.683], [9.865, 7.966, 19.747], [6.965, 9.452, 22.156], [7.152, 6.832, 14.157], [9.788, 0.875, 15.322], [2.557, 7.703, 19.098], [1.387, 2.611, 19.98], [4.295, 7.695, 23.247], [1.71, 5.945, 22.16], [8.399, 9.451, 23.684], [0.541, 4.458, 19.48], [0.337, 5.952, 23.631], [6.962, 2.451, 22.162], [1.348, 9.213, 20.038], [4.554, 3.534, 17.746], [3.658, 3.435, 15.104], [1.025, 4.071, 15.13], [1.884, 4.439, 18.124], [2.503, 4.366, 12.874], [4.899, 5.816, 16.01], [3.379, 10.414, 13.305], [8.399, 2.45, 23.691], [5.586, 5.949, 23.624], [0.338, 2.447, 23.634], [2.827, 4.196, 21.875], [6.451, 8.616, 12.082], [9.484, 1.852, 19.0], [10.461, 5.34, 15.589], [4.169, 2.572, 19.991], [1.742, 9.729, 13.159], [7.211, 9.783, 14.857], [0.524, 7.577, 18.226], [1.035, 0.838, 15.913], [0.923, 6.772, 15.562], [5.634, 1.743, 15.331], [6.371, 8.387, 13.915], [3.627, 0.422, 16.011], [4.936, 8.531, 15.066], [0.785, 8.355, 16.405], [8.706, 10.097, 15.82], [8.398, 10.3, 11.8], [2.73, 0.7, 18.937], [1.938, 1.892, 14.303], [7.024, 4.28, 14.769], [3.882, 1.387, 14.383], [9.447, 5.737, 19.784], [9.347, 5.445, 14.269], [4.456, 7.402, 16.634], [9.766, 2.009, 11.291]]}, "structure_after_r2SCAN": {"cell_angstrom": [10.5, 10.5, 29.0], "elements": "Si Si O O O O O Si O O Si O O O Si O O O Si O O Si Si O O O O Si O O O O Si O Si O Si O Si O O O O O Si O Si Si Si O O Si Si O O O O O O Si O O O O O Si O Si Si O Si O O O O Hf O Hf Hf Hf O O O O O O Hf Hf Hf O O O Hf Hf Hf O O O O O Hf O O O O Hf Hf O O Hf O Hf O O O Hf Hf O O O Hf Hf O O Hf O Hf Hf O Hf O Hf O O O O O O O O O O O O O O Ge O Ti O O Ti O O Ti O O Ti Ge O O O O Ti O O Ti O", "tags": "000111010100000011001001000110110001111011011111100000000101101100010110222122122112112112122112112122221111222212121212121111222122111111112222111111111111111111111111", "positions_angstrom": [[7.484, 8.54, 6.273], [7.099, 0.85, 6.262], [1.597, 6.34, 5.931], [1.012, 2.157, 16.862], [5.175, 4.886, 12.217], [2.556, 8.7, 10.279], [4.735, 9.194, 8.94], [2.229, 7.4, 11.189], [6.748, 2.186, 5.395], [5.827, 0.54, 12.083], [2.865, 2.581, 6.398], [6.34, 3.605, 7.506], [8.898, 7.745, 6.32], [1.711, 3.65, 5.961], [1.023, 4.974, 6.572], [5.766, 0.5, 7.161], [4.243, 2.469, 12.653], [7.741, 4.994, 12.196], [5.43, 6.338, 6.037], [4.28, 2.982, 5.758], [6.406, 2.836, 11.152], [6.027, 9.98, 8.412], [9.657, 0.68, 8.092], [9.633, 5.1, 17.06], [5.428, 6.012, 7.652], [2.886, 7.628, 7.888], [1.308, 4.886, 8.174], [2.092, 3.608, 14.052], [1.101, 6.49, 10.506], [9.919, 5.189, 6.38], [6.738, 10.53, 9.747], [4.094, 6.835, 18.305], [6.574, 5.019, 8.288], [10.076, 2.051, 8.886], [5.82, 3.424, 5.965], [1.638, 2.571, 10.284], [5.143, 1.865, 11.485], [1.177, 9.748, 14.708], [3.647, 4.9, 11.667], [6.456, 7.503, 5.607], [4.191, 1.627, 10.169], [10.158, 4.453, 10.024], [7.07, 8.876, 7.821], [1.82, 7.945, 12.64], [6.484, 4.431, 11.36], [6.495, 5.029, 9.87], [7.729, 5.436, 13.761], [6.842, 10.067, 11.302], [9.694, 0.347, 11.035], [3.097, 2.569, 7.997], [2.08, 8.963, 5.802], [1.762, 10.338, 6.632], [2.645, 7.499, 6.283], [8.332, 1.097, 7.282], [2.472, 10.2, 8.076], [7.482, 9.965, 5.461], [10.321, 6.966, 8.331], [3.519, 6.478, 11.351], [4.007, 6.961, 5.594], [0.44, 5.715, 9.285], [2.549, 8.271, 16.794], [2.395, 1.121, 5.877], [9.59, 10.275, 9.466], [3.602, 4.148, 10.221], [0.201, 0.15, 6.961], [9.241, 6.435, 7.21], [7.943, 5.784, 7.901], [0.046, 2.865, 10.155], [3.154, 8.936, 8.81], [0.503, 10.279, 11.77], [3.103, 2.714, 9.614], [5.884, 4.93, 5.309], [5.306, 4.364, 21.298], [5.308, 7.865, 21.291], [7.833, 0.871, 21.492], [5.65, 7.991, 19.052], [7.83, 7.869, 21.489], [4.049, 0.864, 22.875], [7.626, 0.881, 18.765], [9.299, 4.367, 22.887], [2.579, 7.861, 21.482], [6.69, 2.586, 19.66], [9.125, 10.034, 19.25], [0.058, 0.877, 21.293], [7.77, 7.784, 18.285], [7.585, 0.266, 16.83], [4.051, 4.362, 22.88], [4.236, 0.651, 19.471], [7.937, 5.852, 18.01], [5.339, 2.616, 23.255], [1.428, 6.227, 19.719], [0.055, 4.365, 21.304], [9.299, 7.868, 22.876], [5.361, 3.95, 15.691], [5.434, 4.036, 19.114], [2.9, 2.61, 23.309], [6.479, 9.779, 19.712], [6.391, 5.979, 19.562], [0.091, 9.619, 23.238], [0.344, 10.285, 17.001], [1.467, 9.615, 21.77], [0.057, 7.863, 21.293], [2.583, 0.868, 21.484], [2.9, 9.612, 23.296], [3.871, 9.146, 19.401], [5.456, 10.555, 16.106], [2.594, 2.88, 17.95], [6.66, 4.418, 17.437], [8.149, 6.123, 23.308], [9.302, 0.868, 22.878], [5.31, 0.875, 21.296], [1.463, 2.615, 21.783], [5.448, 0.915, 17.932], [5.339, 9.616, 23.242], [5.487, 8.644, 17.1], [6.715, 6.117, 21.78], [0.371, 0.802, 18.819], [7.831, 4.368, 21.501], [9.292, 8.606, 15.602], [2.901, 6.117, 23.306], [9.634, 8.129, 19.397], [6.718, 9.619, 21.779], [6.97, 6.879, 13.968], [9.49, 0.958, 14.91], [2.342, 7.867, 18.766], [1.139, 2.796, 19.571], [4.048, 7.862, 22.87], [1.463, 6.112, 21.783], [8.152, 9.618, 23.307], [0.301, 4.645, 19.033], [0.09, 6.119, 23.254], [6.715, 2.618, 21.785], [1.12, 9.386, 19.672], [4.358, 3.667, 17.432], [3.442, 3.462, 14.95], [0.805, 4.116, 14.832], [1.719, 4.629, 17.735], [2.448, 4.455, 12.704], [4.685, 5.893, 15.699], [3.339, 10.516, 13.065], [8.151, 2.617, 23.314], [5.339, 6.116, 23.247], [0.091, 2.614, 23.257], [2.58, 4.364, 21.498], [6.346, 8.614, 11.83], [9.242, 2.0, 18.611], [10.394, 5.418, 15.481], [3.915, 2.721, 19.634], [1.757, 9.721, 12.957], [6.962, 9.806, 14.58], [0.291, 7.746, 17.879], [0.707, 0.984, 15.545], [0.883, 6.823, 15.412], [5.498, 1.87, 15.102], [6.138, 8.387, 13.644], [3.54, 0.465, 15.75], [4.656, 8.52, 14.7], [0.613, 8.48, 16.096], [8.494, 10.132, 15.46], [8.37, 10.278, 11.775], [2.494, 0.855, 18.539], [1.772, 1.964, 14.015], [6.984, 4.353, 14.653], [3.729, 1.481, 14.195], [9.209, 5.944, 19.5], [9.23, 5.697, 14.242], [4.208, 7.491, 16.277], [9.76, 1.985, 11.282]]}, "run_times": ["melt and quench of 2 cells with the learned potential PET-MAD, 64 runs (168 atoms): 2,078 to 5,121 s each on 4 vCPUs (AMD EPYC, Intel Xeon).", "r²SCAN relaxation, 128 runs (168 atoms): 101 to 669 s each on 16 vCPUs (AMD EPYC, Intel Xeon).", "HSE06 single point, 4 runs (168 atoms): 376 to 597 s each on 16 vCPUs (AMD EPYC)."]}